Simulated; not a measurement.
{"formula": "Mg2Ag4Zn", "space_group": "Cmmm", "property": "relaxed structure and formation energy", "method": {"name": "r²SCAN", "program": "dft", "known_error": "On alloys and other crystals with few anions or none in our tests, it missed measured formation enthalpies by 0.05 eV per atom and volumes by 1.5% on average. Its competing phases and elements may have used any of our builds. Put on one zero, their energies agreed within 0.13 meV per atom in nine of ten, but about one magnetic run in fifty ended in another state."}, "notes": ["A learned potential took the relaxation's first steps, and DFT finished it. No distortion of lower symmetry was looked for, except any that an order of spins or orbitals brings, so the crystal may be unstable against one.", "The hull is built from a list of measured and predicted phases of these elements, in the same method. Most of those were relaxed by a learned potential and then loosely by DFT, which in a few left the potential's cell as it was.", "In our tests the cohesive energies of 22 transition metals missed by 0.4 eV per atom on average, and a compound carries its elements' errors in proportion.", "The states at the Fermi level are averaged over about 0.1 eV.", "A label such as Ag1 counts that element's sites, in the structure's order.", "The formation energy is relative to hcp Mg, fcc Ag and hcp Zn.", "Our list of phases has no other structure of this formula, so none was compared."], "values": {"formation_energy_eV_per_atom": -0.051, "energy_above_hull_meV_per_atom": 97, "cohesive_energy_eV_per_atom": 2.39, "band_gap_eV": 0.0, "states_at_fermi_level_per_eV_per_atom": 0.3, "unenhanced_sommerfeld_coefficient_mJ_per_K2_per_mol_of_atoms": 0.72, "density_g_per_cm3": 7.0, "volume_Å3_per_atom": 18.5, "magnetic_order": "none", "dimensions_of_bonding": 3, "is_polar": false, "nearest_neighbours_Å": {"Ag–Zn": 2.7, "Mg–Ag": 2.82}, "neighbours": {"Mg": "8 Ag (2 at 2.82, 2 at 2.83 and 4 at 2.93 Å), 2 Zn at 3.08 Å and 1 Mg at 3.13 Å", "Ag1": "2 Zn at 2.78 Å, 4 Ag at 2.85 Å and 4 Mg at 2.93 Å", "Ag2": "2 Zn at 2.70 Å, 4 Mg (2 at 2.82 and 2 at 2.83 Å) and 4 Ag at 2.85 Å", "Zn": "8 Ag (4 at 2.70 and 4 at 2.78 Å) and 4 Mg at 3.08 Å [cuboctahedron]"}, "lowest_mixture_of_other_formulas": [{"formula": "MgAg3", "space_group": "Cmcm", "share_of_atoms": 0.571, "formation_energy_eV_per_atom": -0.13, "structure_is_by_analogy": true}, {"formula": "MgAgZn", "space_group": "Imma", "share_of_atoms": 0.429, "formation_energy_eV_per_atom": -0.17, "structure_is_by_analogy": true}], "energy_above_that_mixture_meV_per_atom": 97}, "structure": {"cell": {"a": 7.654, "b": 8.088, "c": 4.183}, "sites": [["Mg", "4g", 0.2044, 0, 0], ["Ag", "4f", 0.25, 0.25, 0.5], ["Ag", "4i", 0, 0.2898, 0], ["Zn", "2c", 0.5, 0, 0.5]], "relaxed_in": "r²SCAN", "before_relaxation": {"source": "a calculated one from the Alexandria database", "space_group": "Cmmm", "cell": {"a": 7.669, "b": 8.114, "c": 4.292}, "sites": [["Mg", "4g", 0.2047, 0, 0], ["Ag", "4f", 0.25, 0.25, 0.5], ["Ag", "4i", 0, 0.29, 0], ["Zn", "2c", 0.5, 0, 0.5]]}}, "notes_on_the_results": {"notes": ["No lower state came from starting with parallel spins."]}, "run_times": {"relaxation_and_ground_state": ["The learned potential PET-MAD, first guess at the structure, which DFT may not use (7 atoms): 10 s on 4 vCPUs (Intel Xeon).", "r²SCAN single point, 5 runs (7 atoms): from 12 s (64 k-points, spin-polarised) to 29 s (686 k-points) on 4 vCPUs (Intel Xeon), summing to 1.7 min.", "r²SCAN relaxation, 2 runs (7 atoms): 5 s (300 k-points, 5 steps) and 15 s (686 k-points, 6 steps) on 16 vCPUs.", "r²SCAN single point with band energies (7 atoms, 336 k-points, bands at 274 k-points): 6 s on 16 vCPUs (AMD EPYC).", "Together these used 14 vCPU-minutes."]}}